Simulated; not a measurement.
{"material": "P4/mmm Ba₂Nb₅O₉(001) on P4/mmm BaNb₄O₆(001)", "family": "joints between two conductors", "design": {"substrate": "BaNb4O6", "film": "Ba2Nb5O9", "fit": 1}, "method": "One abrupt interface between two stoichiometric slabs in vacuum, at 0 K, with the film strained to the substrate. Indices are on the axes of each space group's standard setting. Each crystal was relaxed beforehand in r²SCAN+rVV10 in VASP. The learned potential PET-MAD ranked its faces and endings, and with D3 chose the arrangement, and but for magnetic metals and some other magnets set the film's thinning and inner displacements and each slab's far face, which DFT holds as they are. r²SCAN+rVV10 in our DFT code (PAW, 480 eV, dipole correction) relaxed up to 6 Å on each side of the interface, and the same atoms of each slab alone, for up to three pairs of endings. The values are those of the pair with the highest work of separation less the cost of its two cuts, which is the potential's less what the bare slabs gain in DFT.", "check_against_measurements": {"summary": "The works were compared with published values for 30 pairs. The 6 pairs of solid elements, whose values rest on estimated surface energies, were 0.27 J/m² off (root mean square), but the 24 of a metal on a carbide, nitride or boride, mostly measured as liquid drops and then raised by 28% (the median by which the solid metals' calculated surface energies exceed their liquids' measured surface tensions), were 1.3 J/m² too high on average, and their differences hardly beat predicting none (1.15 against 1.26 J/m²). The work functions of 41 faces, nearly all of elements, were 0.31 eV off, and 0.11 eV too low on average. Works between other compounds, and the distance, are unchecked. About a fifth of the library was added after this comparison: most of its magnets, ordered alloys and semimetals, every crystal of over 24 atoms, and those with Pr, Nd or a noble gas.", "properties": {"work of separation": {"bar": "missed, with an error in a change of 1.18 J/m², against a bar of 0.45 and 1.44 for predicting no change", "least_change_taken_as_resolved": "1.45 J/m²"}, "contact potential": {"bar": "missed, with an error in a change of 0.41 eV, against a bar of 0.30 and 0.82 for predicting no change", "least_change_taken_as_resolved": "0.45 eV"}}}, "warnings": ["Nothing tests how far the two crystals would react in time, or whether this interface could be grown. Other faces, endings or oxygen contents can give very different values."], "substrate": {"formula": "BaNb4O6", "space_group": "P4/mmm", "lattice_lengths_A": [4.181, 4.181, 8.195], "face": "(001)", "cells_in_the_ending": 1, "outer_planes_before_relaxing": "BaO, NbO₂ at 2.0 Å", "on_the_relaxed_bare_face": "each element's outermost atom lies at a depth of 0.0 Å for O, 0.1 Å for Ba and 2.0 Å for Nb", "bare_work_function_eV": 1.14}, "film": {"formula": "Ba2Nb5O9", "space_group": "P4/mmm", "lattice_lengths_A": [4.168, 4.168, 12.203], "face": "(001)", "cells_in_the_ending": 1, "outer_planes_before_relaxing": "NbO₂, Nb₂O at 2.1 Å", "on_the_relaxed_bare_face": "each element's outermost atom lies at a depth of 0.0 Å for O, 0.1 Å for Nb and 6.1 Å for Ba", "note": "The lattice lengths are the unstrained crystal's, and the bare levels the strained film's.", "bare_work_function_eV": 3.13}, "fit": "1 cell of Ba₂Nb₅O₉(001) on 1 of BaNb₄O₆(001), with [010] along [100], in 17.5 Å² and 38 atoms; the film is strained by +0.3% and +0.3% in the plane and −0.1% along its normal", "values": {"work_of_separation_J_per_m2": 2.69, "shortest_distance_across_A": 2.07, "contact_potential_eV": 1.99}, "standard_errors": {"work_of_separation_J_per_m2": 0.03, "contact_potential_eV": 1.56, "shortest_distance_across_A": 0.03}, "definitions": {"work_of_separation_J_per_m2": "The energy to part the interface into two relaxed slabs, with the film still strained.", "shortest_distance_across_A": "The shortest distance between an atom of the substrate and one of the film.", "contact_potential_eV": "The film's work function less the substrate's, on the bare faces that join.", "standard_errors": "Rough allowances for tied endings, a field in a slab, charge in r²SCAN's bands or a semimetal's gap on the k-mesh. They aren't statistical, and leave out the method's own error."}, "search": ["the learned potential PET-MAD, with D3's dispersion, relaxed 32 placings of 4 pairs of endings, and has a work of separation of 2.66 J/m² for this one", "BaNb₄O₆ ends, before relaxing and in one cell of its face, in BaO, NbO₂ at 2.0 Å", "Ba₂Nb₅O₉ ends, before relaxing and in one cell of its face, in NbO₂, Nb₂O at 2.1 Å"], "other_endings": ["in the same DFT with BaNb₄O₆ ending in NbO₂, Nb₂O at 2.1 Å and Ba₂Nb₅O₉ ending in BaO, NbO₂ at 2.1 Å, which ranks 0.06 J/m² behind: contact potential −1.13 eV and work of separation 2.64 J/m², with a bare work function of 3.14 eV for BaNb₄O₆, a bare work function of 2.01 eV for Ba₂Nb₅O₉ and O–Nb nearest across (its joined cell's furthest atom, of Ba, moved 0.04 Å)", "in the same DFT with BaNb₄O₆ ending in NbO₂, Nb₂O at 2.1 Å, which ranks 0.92 J/m² behind: contact potential −0.02 eV and work of separation 1.78 J/m², with a bare work function of 3.14 eV for BaNb₄O₆ and Nb–O nearest across (its joined cell's furthest atom, of O, moved 0.08 Å)", "another pair of endings ties with the first, in this ranking or in the potential's alone, so its values could have come first"], "bonding": "shortest distance across 2.07 Å (Nb–O, the film's atom first); contacts within 1.17 times their covalent radii and 0.7 Å of both atoms' shortest: Nb–O 5.7 per nm² at 2.07 Å, O–Ba 22.9 per nm² at 2.89 Å", "structure": {"cell_A": [[4.181, 0.0, 0.0], [0.0, 4.181, 0.0], [0.0, 0.0, 40.32]], "symbols": "O O Nb Nb Nb O Nb O O Ba O O O Nb Nb Nb O Nb O O Ba O Ba O Nb O O O Ba O O Nb Nb Nb O Nb O O", "substrate_atoms": 22, "positions_from_the_learned_potential_A": [[0.0, 2.09, 6.87], [2.09, 0.0, 6.87], [2.1, 2.1, 6.99], [0.0, 2.09, 8.93], [2.09, 4.17, 8.93], [0.0, 4.18, 9.03], [2.09, 2.09, 11.01], [0.0, 2.09, 11.08], [2.09, 4.18, 11.08], [0.0, 0.0, 13.06], [2.09, 2.09, 13.06], [0.0, 2.09, 15.05], [2.09, 0.0, 15.05], [2.09, 2.09, 15.14], [4.18, 2.09, 17.16], [2.09, 4.18, 17.16], [4.18, 4.18, 17.18], [2.09, 2.09, 19.19], [4.18, 2.09, 19.27], [2.09, 0.0, 19.27], [4.18, 4.18, 21.25], [2.09, 2.09, 21.26], [0.0, 0.0, 33.31], [2.08, 2.09, 33.45], [2.09, 2.09, 31.48], [2.09, 4.18, 31.49], [4.18, 2.09, 31.49], [2.08, 2.09, 29.51], [4.18, 0.0, 29.36], [2.09, 0.0, 27.48], [4.18, 2.09, 27.48], [2.09, 2.09, 27.34], [2.09, 0.0, 25.35], [4.18, 2.09, 25.35], [4.18, 4.18, 25.37], [2.09, 2.09, 23.32], [2.08, 0.0, 23.24], [4.18, 2.09, 23.24]], "relaxed_positions_A": [[0.0, 2.09, 6.87], [2.09, 0.0, 6.87], [2.1, 2.1, 6.99], [0.0, 2.09, 8.93], [2.09, 4.17, 8.93], [0.0, 4.18, 9.03], [2.09, 2.09, 11.01], [0.0, 2.09, 11.08], [2.09, 4.18, 11.08], [0.0, 0.0, 13.06], [2.09, 2.09, 13.06], [0.0, 2.09, 15.05], [2.09, 0.0, 15.05], [2.09, 2.09, 15.14], [4.18, 2.09, 17.16], [2.09, 4.18, 17.16], [4.18, 4.18, 17.16], [2.09, 2.09, 19.18], [4.18, 2.09, 19.26], [2.09, 0.0, 19.26], [4.18, 4.18, 21.25], [2.09, 2.09, 21.25], [0.01, 0.0, 33.28], [2.08, 2.09, 33.42], [2.09, 2.09, 31.45], [2.09, 4.18, 31.46], [4.18, 2.09, 31.46], [2.09, 2.09, 29.48], [4.18, 0.0, 29.33], [2.09, 0.0, 27.46], [4.18, 2.09, 27.46], [2.09, 2.09, 27.34], [2.09, 0.0, 25.34], [4.18, 2.09, 25.34], [4.18, 4.18, 25.35], [2.09, 2.09, 23.32], [2.09, 0.0, 23.24], [4.18, 2.09, 23.24]], "largest_force_eV_per_A": 0.006}, "run_times": ["structure search with the learned potential PET-MAD and D3 (38 atoms): 149 s on 16 vCPUs (AMD EPYC).", "r²SCAN+rVV10 relaxation of a slab in our DFT code, 3 runs (22 to 38 atoms): 28 to 53 s each on 16 vCPUs (AMD EPYC).", "r²SCAN+rVV10 single point of a slab in our DFT code, 3 runs (22 to 38 atoms): 15 to 42 s each on 16 vCPUs (AMD EPYC).", "r²SCAN+rVV10 relaxation of a slab in our DFT code, 4 runs (16 to 38 atoms): 83 to 648 s each on 16 vCPUs (AMD EPYC, Intel Xeon).", "r²SCAN+rVV10 single point of a slab in our DFT code, 4 runs (16 to 38 atoms): 24 to 365 s each on 16 vCPUs (AMD EPYC, Intel Xeon)."]}